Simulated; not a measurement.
{"material": "amorphous Sb₄₂Se₃₅Te₂₃", "family": "infrared chalcogenide glasses", "design": {"base": "Sb", "second": "Se", "second_percent": 35, "third": "Te", "third_percent": 23, "fourth": null, "fourth_percent": 0}, "nominal_atomic_percent": {"Sb": 42.0, "Se": 35.0, "Te": 23.0}, "method": "One cell of this glass, which learned potentials quenched from the melt and DFT then relaxed. One cell's values scatter about the glass's. The melts were cooled under a load, which was chosen to bring six trial glasses near their measured densities. So fast a quench leaves more disorder than a real glass has, and the composition may really crystallise or unmix. VASP then calculated the cells in r²SCAN+rVV10 at one k-point, without spin. A cell counts as relaxed if no force is over 0.15 eV/Å. A learned potential proposes how the ions follow a strain or a field, and directions in which it slides are pinned. That can leave one cell's modulus a fifth too high. The moduli are Voigt's averages, an upper bound. Neighbours are counted within 0.4 Å of the sum of their covalent radii but not across four-membered rings, and their means are over the atoms. The mean bond length averages each kind of bond's median. The formation energy is from the elements' crystals and molecules, whose runs had their own cutoff and k-meshes, with no correction. The electrons' responses are plain r²SCAN's. The spectrum is of independent electrons on a finer mesh, with the empty bands raised by HSE06's shift. Tauc's line is fitted where α is 100,000 to 400,000 per cm. The index is at 1550 nm, from that spectrum alone. The index leaves out the defects' absorption, below the Tauc gap or under 0.25 eV in r²SCAN. A nearly gapless cell's index can be a fifth from the others'.", "check_against_measurements": {"summary": "Against measurements on chalcogenide films and glasses, this method's mean error, and its root-mean-square error in a change, were: density 3% low and 4% (32 cases, and 1 with no value); Young's modulus 14% low and 20% (32 cases); index 7% high and 11% (18 cases); dielectric constant κ 4% high and 24% (8 cases, and 2 with no value); Tauc gap 22% low and 29% (27 cases). Over amorphous materials of all sorts, they were 1% high and 2% for 50 bond lengths, and 1% high and 13% for 53 coordination numbers. Between like materials the Tauc gap did no better than predicting no change. There were too few cases to judge dielectric constant κ. No formation energy or thermal conductivity was compared.", "properties": {"density": {"bar": "met", "least_change_taken_as_resolved": "10%"}, "Young's modulus": {"bar": "missed, with an error in a change of 20%, against a bar of 13% and 44% for predicting no change", "least_change_taken_as_resolved": "22%"}, "refractive index": {"bar": "missed, with an error in a change of 11%, against a bar of 3.5% and 22% for predicting no change", "least_change_taken_as_resolved": "13%"}, "mean bond length": {"bar": "missed, with an error in a change of 2.7% among films, against a bar of 2% and 22% for predicting no change", "least_change_taken_as_resolved": "4%"}, "mean coordination number": {"bar": "missed, with an error in a change of 13% (15% among films), against a bar of 10% and 69% for predicting no change", "least_change_taken_as_resolved": "17%"}}, "failed": {"Tauc gap, between like materials": "an error in a change of 29%, against a bar of 9% and 24% for predicting no change"}}, "atoms_in_the_cell": {"Sb": 42, "Se": 35, "Te": 23}, "density_g_per_cm3": 5.435, "youngs_modulus_gpa": 19.971, "mean_coordination": 2.66, "mean_bond_length_angstrom": 2.761, "formation_energy_ev_per_atom": -0.118, "bulk_modulus_gpa": 15.396, "shear_modulus_gpa": 7.778, "failures": [], "structure_from_the_learned_potential": {"cubic_cell_side_angstrom": 14.679, "positions_angstrom": {"Sb": [[10.377, 12.982, 14.616], [4.118, 1.169, 4.004], [5.673, 6.682, 0.872], [6.54, 12.666, 14.252], [8.384, 5.099, 12.512], [5.44, 5.37, 8.215], [1.296, 7.03, 4.397], [3.552, 13.607, 7.127], [0.517, 14.652, 13.133], [2.551, 12.083, 10.484], [0.138, 10.638, 4.849], [6.3, 8.264, 3.248], [10.433, 3.041, 6.427], [3.764, 8.063, 11.153], [9.762, 5.232, 1.577], [4.666, 9.805, 7.503], [1.863, 7.083, 14.492], [13.805, 4.14, 5.955], [9.449, 1.3, 11.188], [5.531, 2.276, 11.214], [13.5, 10.992, 11.905], [0.399, 8.59, 8.564], [8.438, 12.287, 9.641], [8.65, 9.844, 2.239], [7.195, 0.726, 6.324], [7.295, 8.901, 12.182], [1.005, 1.284, 9.204], [5.653, 12.04, 4.033], [0.709, 1.809, 5.206], [12.052, 13.297, 8.501], [2.878, 2.873, 14.674], [7.296, 6.166, 4.979], [11.641, 12.539, 3.7], [13.069, 2.588, 0.416], [0.762, 4.369, 11.647], [11.071, 1.418, 8.738], [2.05, 10.893, 14.255], [9.786, 1.519, 2.666], [8.711, 6.58, 9.036], [11.855, 7.885, 10.393], [6.963, 1.857, 0.196], [9.706, 9.091, 6.13]], "Se": [[6.059, 6.734, 11.123], [13.023, 1.425, 12.794], [6.62, 0.486, 3.751], [4.109, 8.661, 13.928], [7.802, 3.342, 10.348], [8.297, 13.447, 1.429], [9.863, 12.239, 7.473], [11.086, 3.723, 3.28], [14.125, 7.761, 6.27], [8.461, 11.164, 4.463], [4.398, 9.602, 4.539], [9.042, 8.983, 10.159], [10.474, 5.429, 10.914], [7.297, 8.134, 6.938], [0.426, 14.626, 7.037], [3.216, 12.829, 12.968], [12.304, 10.779, 5.541], [2.351, 11.034, 7.53], [7.334, 0.386, 12.765], [2.878, 5.634, 12.55], [5.697, 3.731, 13.486], [14.661, 13.89, 10.524], [13.003, 10.114, 9.065], [1.115, 9.573, 12.16], [14.42, 5.134, 3.56], [4.625, 1.474, 6.715], [11.759, 0.21, 1.6], [7.844, 0.158, 9.425], [7.884, 3.337, 6.483], [3.201, 13.402, 4.088], [2.302, 2.101, 12.205], [14.203, 6.603, 10.081], [3.732, 14.267, 9.722], [3.968, 3.804, 9.667], [8.521, 11.35, 13.171]], "Te": [[10.891, 12.992, 11.068], [14.046, 5.147, 13.964], [5.212, 10.936, 1.398], [11.421, 10.754, 1.446], [4.756, 5.012, 5.417], [10.18, 7.813, 3.617], [0.172, 8.919, 2.582], [8.706, 7.563, 14.283], [1.752, 3.846, 6.88], [10.958, 6.632, 7.363], [4.371, 0.601, 0.829], [14.382, 13.125, 3.511], [5.085, 10.584, 10.393], [14.048, 12.318, 14.474], [6.201, 12.42, 7.122], [7.147, 4.519, 2.384], [3.133, 5.711, 1.968], [9.903, 3.232, 14.122], [3.283, 7.195, 8.226], [11.986, 8.961, 13.045], [13.319, 2.987, 9.124], [10.291, 0.445, 5.255], [0.822, 1.349, 1.325]]}}, "structure_relaxed_by_dft": {"cubic_cell_side_angstrom": 14.894, "positions_angstrom": {"Sb": [[10.529, 13.161, 14.825], [4.228, 1.12, 4.114], [5.681, 6.783, 1.024], [6.716, 12.82, 14.455], [8.543, 5.224, 12.629], [5.516, 5.447, 8.379], [1.349, 7.201, 4.605], [3.576, 13.776, 7.236], [0.471, 14.78, 13.175], [2.573, 12.21, 10.622], [0.071, 10.856, 4.979], [6.408, 8.371, 3.383], [10.486, 3.082, 6.397], [3.806, 8.196, 11.372], [9.774, 5.312, 1.548], [4.737, 10.002, 7.73], [1.898, 7.161, 14.712], [14.027, 4.282, 6.139], [9.489, 1.361, 11.277], [5.654, 2.284, 11.402], [13.767, 11.14, 12.046], [0.452, 8.626, 8.732], [8.597, 12.505, 9.76], [8.731, 9.947, 2.329], [7.278, 0.698, 6.412], [7.453, 9.029, 12.338], [0.9, 1.253, 9.322], [5.788, 12.159, 4.104], [0.848, 2.021, 5.375], [12.163, 13.586, 8.584], [2.918, 2.831, 14.879], [7.359, 6.232, 5.113], [11.839, 12.734, 3.729], [13.371, 2.526, 0.338], [1.008, 4.353, 11.728], [11.164, 1.465, 8.77], [2.055, 11.067, 14.462], [9.947, 1.543, 2.622], [8.831, 6.694, 9.159], [12.073, 8.061, 10.509], [7.071, 1.975, 0.169], [9.804, 9.199, 6.217]], "Se": [[6.12, 6.91, 11.324], [13.171, 1.334, 12.953], [6.746, 0.451, 3.837], [4.03, 8.773, 14.249], [7.876, 3.384, 10.45], [8.446, 13.657, 1.424], [10.004, 12.498, 7.566], [11.165, 3.789, 3.23], [14.357, 7.912, 6.393], [8.536, 11.319, 4.51], [4.549, 9.755, 4.62], [9.146, 9.108, 10.299], [10.602, 5.574, 10.985], [7.419, 8.256, 7.009], [0.453, 0.033, 7.062], [3.185, 13.002, 13.141], [12.426, 10.933, 5.571], [2.408, 11.169, 7.646], [7.492, 0.451, 13.0], [2.989, 5.751, 12.776], [5.797, 3.791, 13.646], [14.73, 14.06, 10.574], [13.318, 10.219, 9.228], [1.13, 9.698, 12.406], [14.86, 5.176, 3.748], [4.724, 1.412, 6.839], [11.91, 0.158, 1.618], [7.865, 0.127, 9.598], [7.93, 3.334, 6.534], [3.266, 13.629, 4.218], [2.403, 2.132, 12.373], [14.426, 6.751, 10.317], [3.676, 14.434, 9.865], [4.108, 3.795, 9.793], [8.722, 11.558, 13.33]], "Te": [[11.018, 13.189, 11.166], [14.431, 4.973, 14.044], [5.422, 11.062, 1.38], [11.517, 10.943, 1.494], [4.771, 5.137, 5.604], [10.245, 7.876, 3.74], [0.256, 9.098, 2.757], [8.885, 7.649, 14.407], [1.728, 3.987, 7.181], [11.086, 6.813, 7.499], [4.547, 0.64, 0.817], [14.57, 13.264, 3.478], [5.126, 10.791, 10.629], [14.241, 12.507, 14.616], [6.231, 12.564, 7.201], [7.144, 4.581, 2.433], [3.179, 5.821, 2.029], [10.107, 3.479, 14.254], [3.354, 7.284, 8.492], [12.125, 9.2, 13.175], [13.432, 2.988, 9.263], [10.408, 0.5, 5.253], [0.858, 1.238, 1.236]]}}, "run_times": ["melt and quench on a learned NEP in LAMMPS, and an anneal on PET-MAD-S 1.6, 6 runs (100 atoms): 637 to 889 s each on 4 vCPUs (Intel Xeon).", "r²SCAN+rVV10 relaxation in VASP, 6 runs (100 atoms): 502 to 2,021 s each on 16 vCPUs (AMD EPYC, Intel Xeon).", "r²SCAN response to a field in VASP, with no result, 2 runs: 144 to 7,591 s each on 16 vCPUs (AMD EPYC, Intel Xeon).", "r²SCAN+rVV10 elastic constants in VASP, 6 runs (100 atoms): 775 to 3,071 s each on 16 vCPUs (AMD EPYC, Intel Xeon).", "HSE06 levels in VASP, 4 runs (100 atoms): 216 to 308 s each on 16 vCPUs (AMD EPYC, Intel Xeon).", "r²SCAN optical spectrum in VASP, 4 runs (100 atoms): 512 to 802 s each on 16 vCPUs (AMD EPYC, Intel Xeon).", "r²SCAN response to a field in VASP, 2 runs (100 atoms): 2,462 to 5,602 s each on 16 vCPUs (Intel Xeon).", "r²SCAN+rVV10 force constants in VASP, 2 runs (100 atoms): 601 to 755 s each on 16 vCPUs (AMD EPYC, Intel Xeon)."]}